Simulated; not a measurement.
{"formula": "Ta3W2Mo3", "space_group": "Pmmm", "property": "electric field gradients and quadrupole couplings", "method": {"name": "r²SCAN", "program": "dft", "known_error": "In our tests on 74 crystals, 83 quadrupole couplings of various elements lay typically 10% from the measured ones, and within 25% four times in five, though small ones can be far off."}, "notes": ["Spin–orbit coupling is left out, which can move the gradients at and beside Ta and W. In our tests it moved some heavy elements' by next to nothing, and Bi's in Bi₂Se₃ by over half."], "caution": "Some of these results are doubtful; see the notes after them.", "values": {"sites": null}, "structure": {"cell": {"a": 4.521, "b": 4.541, "c": 6.409}, "sites": [["Ta", "1a", 0, 0, 0], ["Ta", "1c", 0, 0, 0.5], ["Ta", "1f", 0.5, 0.5, 0], ["W", "2r", 0, 0.5, 0.2534], ["Mo", "1h", 0.5, 0.5, 0.5], ["Mo", "2s", 0.5, 0, 0.2526]], "relaxed_in": "r²SCAN", "starting_structure": "a calculated one from the Alexandria database"}, "ground_state": {"method": "r²SCAN", "program": "dft", "energy_above_hull_meV_per_atom": 44, "magnetic_order": "none"}, "notes_on_the_results": {"notes": ["The gradients are for atoms at rest. Vzz is the tensor's principal value of largest size, in 10²¹ V/m², and η its asymmetry. C_Q is the size of eQVzz/h, for ⁹⁵Mo, which has spin 5/2 and Q = −22 mb (Stone, IAEA, INDC(NDS)-0833, 2021). A site's number counts its element's sites in the structure's order. None is given as a value, since a gradient at Mo didn't settle.", "At Mo1, Vzz = +1.74 along b and η = 0.93, so ⁹⁵Mo has C_Q = 0.925 MHz and its highest NQR line at 0.247 MHz. A coarser mesh of k-points changes it by 6%.", "The gradient at Mo2 didn't settle, since its Vzz of about +0.39 changes by 0.15 on a coarser mesh of k-points.", "By Löwdin's projections, Mo1's d orbitals hold 5.24 electrons, and dxy + dx²−y² − (dxz + dyz)/2 − dz² is +0.03, with z along the axis of Vzz. These counts move charge from anions to cations, so they compare only between sites with like neighbours, and to about 0.03 electron. A positive imbalance makes Vzz more positive, but uneven p orbitals, which aren't counted, often outweigh it.", "Vzz at other sites: Ta1 +4.04 (with η = 0.97, so of unsure sign), Ta2 +6.11, Ta3 −5.90, W +0.97.", "At another element's site that isn't called unsure, a coarser mesh of k-points may change the gradient by up to a quarter, or by 0.04 × 10²¹ V/m² where it is small.", "The remaining notes are on the crystal's structure and ground state.", "The crystal lies 44 meV per atom above another structure of this formula, one built by analogy with a form of V₃W₂Mo₃, in space group Immm."]}, "run_times": {"this_property": ["r²SCAN single point with electric field gradients, 2 runs (8 atoms): 20 s (3,042 k-points) and 20 s (1,400 k-points) on 16 vCPUs.", "r²SCAN single point (8 atoms, 640 k-points): 25 s on 4 vCPUs (AMD EPYC).", "Together these used 12 vCPU-minutes."]}}